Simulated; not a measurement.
{"material": "amorphous Si₆₈Ca₁₆P₁₆ oxide", "family": "silicate glasses and oxynitrides", "design": {"base": "Si", "second": "P", "second_percent": 16, "third": "Ca", "third_percent": 16, "fourth": null, "fourth_percent": 0, "nitrogen": 0}, "nominal_atomic_percent": {"Ca": 5.48, "O": 65.75, "P": 5.48, "Si": 23.29}, "method": "One cell of this glass, which learned potentials quenched from the melt and DFT then relaxed. One cell's values scatter about the glass's. Springs kept the hot anions from pairing. So fast a quench leaves more disorder than a real glass has, and the composition may really crystallise or unmix. VASP then calculated the cells in r²SCAN+rVV10 at one k-point, without spin. A cell counts as relaxed if no force is over 0.15 eV/Å. A learned potential proposes how the ions follow a strain or a field, and directions in which it slides are pinned. That can leave one cell's modulus a fifth too high. The moduli are Voigt's averages, an upper bound. Neighbours are counted within 1.32 times the cation's usual distance to its three nearest anions, and their means are over the cations. The mean bond length averages each kind of bond's median. The formation energy is from the elements' crystals and molecules, whose runs had their own cutoff and k-meshes, with no correction. The electrons' responses are plain r²SCAN's. The spectrum is of independent electrons on a finer mesh, with the empty bands raised by HSE06's shift. Tauc's line is fitted where α is 30,000 to 200,000 per cm, and no gap is given where it ends well below the cells' lowest transitions. The index is at 633 nm, from ε∞ in a finite field, with that spectrum's dispersion.", "check_against_measurements": {"summary": "Against measurements on dense films and bulk glasses of oxides and oxynitrides, this method's mean error, and its root-mean-square error in a change, were: density 1% low and 5% (45 cases); Young's modulus 18% low and 21% (29 cases); index 1% high and 3% (34 cases); dielectric constant κ 3% low and 37% (76 cases); Tauc gap 13% low and 23% (31 cases, and 1 with no value). Over amorphous materials of all sorts, they were 1% high and 2% for 50 bond lengths, and 1% high and 13% for 53 coordination numbers. No formation energy or thermal conductivity was compared.", "properties": {"density": {"bar": "met", "least_change_taken_as_resolved": "12%"}, "Young's modulus": {"bar": "missed, with an error in a change of 21% (23% among films), against a bar of 11% and 64% for predicting no change", "least_change_taken_as_resolved": "26%"}, "refractive index": {"bar": "missed, with an error in a change of 4.1% among films, against a bar of 3.5% and 19% for predicting no change", "least_change_taken_as_resolved": "7%"}, "dielectric constant κ": {"bar": "missed, with an error in a change of 37% (45% among films), against a bar of 15% and 90% for predicting no change", "least_change_taken_as_resolved": "57%"}, "Tauc gap": {"bar": "missed, with an error in a change of 23%, against a bar of 9% and 39% for predicting no change", "least_change_taken_as_resolved": "26%"}, "mean bond length": {"bar": "missed, with an error in a change of 2.7% among films, against a bar of 2% and 22% for predicting no change", "least_change_taken_as_resolved": "4%"}, "mean coordination number": {"bar": "missed, with an error in a change of 13% (15% among films), against a bar of 10% and 69% for predicting no change", "least_change_taken_as_resolved": "17%"}}}, "atoms_in_the_cell": {"Ca": 6, "O": 64, "P": 4, "Si": 24}, "density_g_per_cm3": 2.473, "youngs_modulus_gpa": 63.035, "mean_coordination": 4.441, "mean_bond_length_angstrom": 1.812, "formation_energy_ev_per_atom": -2.952, "static_dielectric_constant": 5.184, "refractive_index": 1.528, "tauc_gap_ev": 7.074, "bulk_modulus_gpa": 37.445, "shear_modulus_gpa": 25.846, "electronic_dielectric_constant": 2.306, "hse06_gap_between_levels_at_gamma_ev": 6.038, "failures": [], "structure_from_the_learned_potential": {"cubic_cell_side_angstrom": 11.16, "positions_angstrom": {"Ca": [[8.205, 7.063, 1.813], [10.216, 7.583, 8.645], [3.048, 9.171, 8.896], [7.807, 6.432, 5.637], [5.527, 3.458, 6.433], [8.666, 2.937, 4.846]], "O": [[0.191, 5.596, 4.288], [8.005, 2.641, 2.36], [2.877, 0.541, 8.46], [9.448, 1.479, 9.81], [3.265, 0.877, 2.035], [8.788, 7.937, 3.771], [3.258, 2.101, 6.416], [4.647, 10.178, 7.633], [9.992, 3.327, 6.686], [8.716, 3.856, 8.867], [6.173, 0.167, 9.44], [1.841, 10.235, 0.78], [2.565, 3.086, 9.339], [1.019, 8.905, 9.669], [2.117, 4.222, 3.273], [3.649, 7.522, 7.049], [1.42, 5.514, 0.981], [5.45, 9.656, 2.464], [4.132, 8.269, 4.472], [2.981, 10.858, 5.851], [6.667, 0.262, 0.855], [10.556, 10.407, 11.076], [0.868, 1.239, 10.164], [7.447, 10.567, 7.362], [5.352, 6.647, 8.919], [10.548, 6.394, 10.465], [1.63, 4.08, 5.917], [1.077, 1.857, 4.863], [9.904, 1.174, 4.156], [8.175, 8.152, 7.114], [4.606, 1.554, 11.015], [3.839, 5.608, 1.992], [5.399, 1.09, 6.946], [3.575, 5.048, 7.791], [3.652, 7.633, 10.459], [5.669, 6.461, 0.277], [9.492, 5.736, 7.406], [0.769, 0.604, 2.76], [10.255, 6.118, 1.929], [1.809, 8.535, 5.581], [6.466, 4.785, 2.053], [7.707, 4.178, 6.624], [2.966, 3.286, 1.038], [8.762, 5.154, 3.953], [5.618, 5.904, 6.285], [2.723, 6.149, 4.933], [9.164, 3.672, 0.232], [2.426, 9.958, 3.407], [0.952, 2.015, 7.58], [10.212, 1.521, 1.088], [6.448, 3.251, 4.343], [5.271, 2.521, 2.144], [7.106, 2.391, 10.52], [5.213, 3.275, 8.676], [9.849, 9.826, 7.827], [7.892, 10.408, 3.001], [6.604, 8.854, 4.703], [8.849, 10.0, 5.485], [0.455, 10.649, 4.967], [10.405, 3.635, 2.659], [3.951, 5.093, 10.318], [5.857, 7.103, 2.855], [0.455, 8.087, 0.995], [7.469, 8.845, 0.885]], "P": [[9.055, 4.277, 7.377], [0.161, 0.808, 4.179], [8.635, 9.59, 6.995], [4.602, 6.507, 10.29]], "Si": [[3.776, 0.561, 7.007], [4.629, 6.246, 7.446], [4.013, 2.07, 1.266], [1.647, 5.001, 4.608], [2.103, 10.96, 2.184], [3.115, 7.58, 5.5], [6.007, 11.027, 7.88], [9.448, 2.846, 1.605], [8.596, 2.844, 10.1], [1.687, 2.517, 6.237], [10.564, 0.839, 10.805], [2.532, 4.658, 1.766], [6.911, 10.066, 1.704], [0.668, 9.357, 11.154], [1.801, 1.717, 8.937], [1.966, 10.01, 4.957], [10.179, 5.166, 3.255], [3.878, 3.984, 9.031], [0.131, 6.505, 0.681], [6.54, 3.285, 2.77], [8.129, 9.311, 4.179], [6.151, 1.11, 10.74], [5.455, 8.524, 3.613], [5.374, 5.944, 1.835]]}}, "structure_relaxed_by_dft": {"cubic_cell_side_angstrom": 11.146, "positions_angstrom": {"Ca": [[8.188, 7.065, 1.779], [10.208, 7.57, 8.618], [3.035, 9.169, 8.903], [7.798, 6.42, 5.628], [5.521, 3.453, 6.421], [8.645, 2.913, 4.839]], "O": [[0.183, 5.596, 4.287], [7.995, 2.639, 2.358], [2.872, 0.538, 8.456], [9.419, 1.464, 9.807], [3.285, 0.857, 2.027], [8.786, 7.943, 3.736], [3.243, 2.096, 6.411], [4.639, 10.162, 7.634], [9.98, 3.32, 6.657], [8.723, 3.831, 8.841], [6.185, 0.186, 9.415], [1.84, 10.214, 0.768], [2.55, 3.084, 9.326], [1.01, 8.87, 9.654], [2.119, 4.217, 3.286], [3.653, 7.518, 7.06], [1.405, 5.5, 0.984], [5.432, 9.664, 2.471], [4.132, 8.265, 4.488], [2.982, 10.841, 5.835], [6.639, 0.285, 0.851], [10.533, 10.375, 11.063], [0.86, 1.229, 10.16], [7.437, 10.521, 7.347], [5.374, 6.618, 8.914], [10.508, 6.396, 10.453], [1.611, 4.081, 5.928], [1.064, 1.865, 4.855], [9.896, 1.173, 4.12], [8.204, 8.137, 7.086], [4.587, 1.567, 10.983], [3.83, 5.596, 1.981], [5.398, 1.083, 6.917], [3.58, 5.045, 7.79], [3.657, 7.612, 10.428], [5.668, 6.458, 0.284], [9.488, 5.721, 7.394], [0.791, 0.61, 2.753], [10.226, 6.104, 1.929], [1.798, 8.525, 5.59], [6.469, 4.79, 2.063], [7.7, 4.173, 6.616], [2.938, 3.271, 1.04], [8.733, 5.135, 3.949], [5.618, 5.902, 6.274], [2.716, 6.146, 4.944], [9.167, 3.667, 0.235], [2.42, 9.921, 3.394], [0.935, 1.995, 7.573], [10.195, 1.502, 1.099], [6.434, 3.23, 4.344], [5.26, 2.538, 2.127], [7.087, 2.417, 10.51], [5.202, 3.243, 8.657], [9.851, 9.828, 7.809], [7.869, 10.43, 3.004], [6.609, 8.851, 4.699], [8.852, 9.997, 5.473], [0.453, 10.643, 4.951], [10.401, 3.63, 2.662], [3.971, 5.074, 10.31], [5.843, 7.106, 2.857], [0.45, 8.069, 1.006], [7.452, 8.857, 0.889]], "P": [[9.049, 4.267, 7.361], [0.167, 0.813, 4.159], [8.645, 9.58, 6.976], [4.611, 6.489, 10.277]], "Si": [[3.77, 0.557, 6.999], [4.635, 6.241, 7.445], [4.002, 2.069, 1.259], [1.638, 5.0, 4.616], [2.114, 10.935, 2.174], [3.112, 7.575, 5.51], [6.007, 11.01, 7.86], [9.442, 2.834, 1.611], [8.585, 2.843, 10.09], [1.67, 2.514, 6.234], [10.541, 0.823, 10.796], [2.517, 4.646, 1.77], [6.889, 10.08, 1.707], [0.661, 9.33, 11.141], [1.791, 1.71, 8.932], [1.963, 9.994, 4.946], [10.156, 5.159, 3.257], [3.874, 3.967, 9.022], [0.117, 6.49, 0.684], [6.531, 3.284, 2.768], [8.128, 9.316, 4.164], [6.136, 1.128, 10.713], [5.448, 8.528, 3.619], [5.366, 5.94, 1.842]]}}, "run_times": ["melt and quench on the learned potential PET-MAD-S 1.6 (with VASP's single points, to correct its pressure), 5 runs (98 to 102 atoms): 5,113 to 14,412 s each on 4 vCPUs (AMD EPYC).", "r²SCAN+rVV10 relaxation in VASP, 6 runs (98 to 102 atoms): 267 to 1,969 s each on 16 vCPUs (AMD EPYC, Intel Xeon).", "r²SCAN response to a field in VASP, 4 runs (98 to 102 atoms): 835 to 1,797 s each on 16 vCPUs (AMD EPYC, Intel Xeon).", "r²SCAN response to a field in VASP (again, by damped steps, as the Born charges had missed their sum rule), 3 runs (98 to 100 atoms): 1,190 to 2,607 s each on 16 vCPUs (AMD EPYC, Intel Xeon).", "r²SCAN+rVV10 force constants in VASP, 4 runs (98 to 102 atoms): 696 to 1,358 s each on 16 vCPUs (AMD EPYC, Intel Xeon).", "r²SCAN+rVV10 elastic constants in VASP, 6 runs (98 to 102 atoms): 919 to 2,211 s each on 16 vCPUs (AMD EPYC, Intel Xeon).", "HSE06 levels in VASP, 4 runs (98 to 102 atoms): 136 to 267 s each on 16 vCPUs (AMD EPYC, Intel Xeon).", "r²SCAN optical spectrum in VASP, 4 runs (98 to 102 atoms): 435 to 802 s each on 16 vCPUs (AMD EPYC, Intel Xeon).", "melt and quench on the learned potential PET-MAD-S 1.6 (100 atoms): 5,937 s on 4 vCPUs (AMD EPYC)."]}